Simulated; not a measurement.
{"formula": "Ga3AlP4", "space_group": "P-43m", "property": "a dopant's or impurity's charge states, levels and formation energy", "of": {"defect": "Nb on Ga's site"}, "series": ["Guests on Ga's site in Ga3AlP4 (P-43m)", "Nb on Ga's site in different crystals"], "results": {"r²SCAN": {"method": {"name": "r²SCAN supercell at one k-point, searched from several starting structures in PBEsol, corrected for its size, and set against HSE06's band edges, with the energies of the states that are stable or nearly so from a larger supercell of 96 atoms", "program": "VASP 6.6.1 for the supercells and the alignment of the band edges, and our DFT code for the host's permittivities, gap in HSE06 and competing phases, with our own scripts for the search, the relaxations and the size correction", "known_error": "As it's run here, against 33 measured levels of 4d and 5d metals on a site (21 in Si or Ge), this method was 0.18 eV off on average, or 14% of the gap (35% at worst), and mostly too high, where guessing mid-gap is 26% off. Any that it didn't find in the gap (5) count as at its edge. That passed our mark. The tests of the method as it's run here weren't blind: the calculation, and our rules for which values count, were refined after results on those cases had been seen, though nothing was fitted to them. Formation energies were checked only for 8 interstitial 3d metals in Si, and were 0.43 eV (16%) from measured ones on average, and mostly too low.", "formation_energies": "They are VASP's, all shifted by under 0.01 eV, which is our DFT code's difference from it on single points at a charge of 0, each with its own elements. That is because VASP's PAW files here are lighter."}, "values": {"host_band_gap_in_HSE06_eV": 2.29, "stable_charges": [2, 1, 0, -1], "transition_levels": [{"charges": "+2/+1", "above_valence_band_eV": 0.21, "below_conduction_band_eV": 2.08}, {"charges": "+1/0", "above_valence_band_eV": 0.75, "below_conduction_band_eV": 1.54}, {"charges": "0/-1", "above_valence_band_eV": 2.22, "below_conduction_band_eV": 0.07}], "formation_energy_with_fermi_level_at_valence_band_top_eV": {"+2": 1.82, "+1": 2.03, "0": 2.78, "-1": 5.0, "-2": 7.76}, "formation_energy_with_fermi_level_in_mid_gap_eV": 2.78, "growth_for_these_energies": {"favours_the_defect": "most", "chemical_potentials_from_elements_at_0_K_eV": {"Nb": -1.22, "Ga": -0.06}, "in_equilibrium_with": ["solid GaP from the Materials Project", "solid NbP from the Materials Project"]}, "unpaired_electrons": {"+2": 0, "+1": 1, "0": 2, "-1": null}, "capture_of_a_carrier": {"charge_before": 1, "captures": "electron", "zero_phonon_line_eV": 1.54, "relaxation_energy_eV": 0.12, "mean_phonon_energy_meV": null, "huang_rhys_factor": null, "classical_barrier_to_nonradiative_capture_eV": null, "emission_peak_if_radiative_eV": 1.42, "emission_width_at_300_K_eV": 0.18}}, "bader_charges": {"method": "Bader's partition of r²SCAN's density in our DFT code, on VASP's structures and spins, in units of e. They are usually much smaller than formal charges.", "by_the_cell's_charge": {"+2": {"guest": 1.62, "atom_that_it_replaces": 0.92, "nearest_neighbours": [{"element": "P", "count": 4, "mean_charge": -1.24, "in_the_perfect_crystal": -1.24}]}, "+1": {"guest": 1.51, "atom_that_it_replaces": 0.92, "nearest_neighbours": [{"element": "P", "count": 4, "mean_charge": -1.29, "in_the_perfect_crystal": -1.24}]}, "0": {"guest": 1.34, "atom_that_it_replaces": 0.92, "nearest_neighbours": [{"element": "P", "count": 4, "mean_charge": -1.34, "in_the_perfect_crystal": -1.24}]}, "−1": {"guest": 1.22, "atom_that_it_replaces": 0.92, "nearest_neighbours": [{"element": "P", "count": 4, "mean_charge": -1.38, "in_the_perfect_crystal": -1.24}]}}}, "second_code": {"method": "Our DFT code repeated the stable states in r²SCAN as single points on VASP's structures and spins, with its own PAW files and its own energies of the elements. It then searched each for a lower electronic state, with the spin free and the atoms held. The structures, the band edges, any change in a larger supercell and any hydrogen-like estimate are taken from the first calculation, so those aren't checked.", "levels_above_valence_band": {"(+2/+1)": {"VASP_eV": 0.21, "dft_eV": 0.22, "difference_as_percent_of_the_gap": 0.4}, "(+1/0)": {"VASP_eV": 0.75, "dft_eV": 0.75, "difference_as_percent_of_the_gap": 0.0}, "(0/−1)": {"VASP_eV": 2.22, "dft_eV": 2.21, "difference_as_percent_of_the_gap": -0.2}}, "formation_energy_from_the_elements_in_mid_gap": {"VASP_eV": 1.62, "dft_eV": 1.62, "difference_as_percent": 0.1}, "search_by_charge": {"+2": "It found no state more than 0.05 eV lower.", "+1": "It found no state more than 0.05 eV lower.", "0": "It found no state more than 0.05 eV lower.", "−1": "It found no state more than 0.05 eV lower."}}, "g0w0": {"method": "Our DFT code ran G₀W₀ from r²SCAN, without spin–orbit coupling, on the host's own cell, with a k-mesh of 3×3×3, and on the defect's closed shells, with the supercell's 48 sites and one k-point. A closed shell's quasiparticle gives the level with the atoms held, and our own code corrects that for the cell's size, taking its charge as a point. VASP's energy of the relaxation that follows is added where an electron leaves, and subtracted where one arrives. A level that takes several electrons at once is the mean of its steps. These levels weren't converged in the cell's size or checked against measurements, and a d or f level can depend strongly on the functional from which G₀W₀ starts.", "host's_gap_eV": 2.5, "levels": {"(+2/+1)": {"r²SCAN's_level_as_percent_of_HSE06's_gap": 9, "G₀W₀'s_level_above_its_valence_band_eV": 0.39, "as_percent_of_its_gap": 16, "steps": [{"from_charge": 2, "to_charge": 1, "G₀W₀'s_level_with_the_atoms_held_eV": 0.46, "r²SCAN's_relaxation_energy_eV": 0.11, "change_in_a_larger_supercell_eV": 0.04}]}}}}, "HSE06": {"method": {"name": "HSE06 supercell at one k-point, with the atoms relaxed from where r²SCAN left them after a search in PBEsol, and corrected for its size, with r²SCAN's changes of energy in a larger supercell of 96 atoms", "program": "Our DFT code, after the semilocal runs in VASP 6.6.1, with our own scripts for the search, the relaxations and the size correction", "known_error": "As it's run here, against 33 measured levels of 4d and 5d metals on a site (21 in Si or Ge), this method was 0.12 eV off on average, or 10% of the gap (32% at worst), and mostly too high, where guessing mid-gap is 26% off. Any that it didn't find in the gap (6) count as at its edge. That passed our mark. The tests of the method as it's run here weren't blind: the calculation, and our rules for which values count, were refined after results on those cases had been seen, though nothing was fitted to them."}, "values": {"host_band_gap_eV": 2.29, "stable_charges": [2, 1, 0, -1], "transition_levels": [{"charges": "+2/+1", "above_valence_band_eV": 0.11, "below_conduction_band_eV": 2.18}, {"charges": "+1/0", "above_valence_band_eV": 0.7, "below_conduction_band_eV": 1.59}, {"charges": "0/-1", "above_valence_band_eV": 2.2, "below_conduction_band_eV": 0.09}], "capture_of_a_carrier": {"charge_before": 1, "captures": "electron", "zero_phonon_line_eV": 1.59, "relaxation_energy_eV": 0.14, "mean_phonon_energy_meV": 42, "huang_rhys_factor": 3.5, "classical_barrier_to_nonradiative_capture_eV": 3.61, "emission_peak_if_radiative_eV": 1.45, "emission_width_at_300_K_eV": 0.22}}}, "DD-RSH-CAM": {"method": {"name": "DD-RSH-CAM supercell at one k-point, with the atoms relaxed from where r²SCAN left them after a search in PBEsol, and corrected for its size, with r²SCAN's changes of energy in a larger supercell of 96 atoms", "program": "Our DFT code, after the semilocal runs in VASP 6.6.1, with our own scripts for the search, the relaxations and the size correction", "known_error": "As it's run here, against 31 measured levels of 4d and 5d metals on a site (21 in Si or Ge), this method was 0.17 eV off on average, or 13% of the gap (32% at worst), and mostly too high, where guessing mid-gap is 25% off. Any that it didn't find in the gap (6) count as at its edge. That passed our mark. It gave no value for 2 more. The tests of the method as it's run here weren't blind: the calculation, and our rules for which values count, were refined after results on those cases had been seen, though nothing was fitted to them."}, "values": {"host_band_gap_eV": 2.37, "stable_charges": [2, 1, 0, -1], "transition_levels": [{"charges": "+2/+1", "above_valence_band_eV": 0.19, "below_conduction_band_eV": 2.19}, {"charges": "+1/0", "above_valence_band_eV": 0.74, "below_conduction_band_eV": 1.64}, {"charges": "0/-1", "above_valence_band_eV": 2.27, "below_conduction_band_eV": 0.1}], "capture_of_a_carrier": {"charge_before": 1, "captures": "electron", "zero_phonon_line_eV": 1.64, "relaxation_energy_eV": 0.14, "mean_phonon_energy_meV": 41, "huang_rhys_factor": 3.3, "classical_barrier_to_nonradiative_capture_eV": 4.18, "emission_peak_if_radiative_eV": 1.5, "emission_width_at_300_K_eV": 0.22}}}}, "agreement": "The functionals r²SCAN, HSE06 and DD-RSH-CAM agree that this defect can turn positive (a donor level) or negative (an acceptor level), and that it is stable at a charge of +2, +1, 0 and −1. A level counts here however deep it is, and needn't dope the crystal. Of the levels that can be compared, (+2/+1) differs most: r²SCAN, HSE06 and DD-RSH-CAM put it 9%, 5% and 8% of the way up their gaps, and differ by 4% of the gap. These results aren't independent: the hybrids start from r²SCAN's structures and spins, or from each other's, and try no other charge, and r²SCAN takes HSE06's band edges.", "formation_energy_from_the_elements_in_mid_gap": {"about": "The guest comes from its element at 0 K, and any atom that it replaces returns to its own, so no compound limits their chemical potentials. The Fermi level is in the middle of HSE06's gap, and each method has its own lowest charge there. The elements have r²SCAN's structures and magnetic orders in each method, but for weak moments and moves worth under 0.05 eV, and any change that r²SCAN found in a larger supercell is added in each. Unless it's noted otherwise, the r²SCAN and rev-vdW-DF2 values are VASP's, shifted by our DFT code's difference from it on single points in r²SCAN. The HSE06 value comes from the same code and supercells as its levels, with no dispersion forces. The rev-vdW-DF2 value comes from single points in VASP on r²SCAN's structures and spins, at each charge within 0.5 eV of the lowest in r²SCAN. HSE06's and rev-vdW-DF2's formation energies haven't been checked against measurements. HSE06's value rests on elemental Nb, and a hybrid is poorly suited to a metal with partly filled d bands.", "r²SCAN": {"program": "VASP, shifted towards our DFT code", "charge": 0, "energy_eV": 1.62}, "HSE06": {"program": "our DFT code", "charge": 0, "energy_eV": 1.63, "by_charge_with_fermi_level_at_valence_band_top_eV": {"+2": 0.83, "+1": 0.93, "0": 1.63, "−1": 3.83}}, "rev-vdW-DF2": {"program": "VASP, shifted towards our DFT code", "charge": 0, "energy_eV": 2.01}, "agreement": {"on_the_sign": "they agree", "spread_eV": 0.39, "spread_as_percent_of_the_mean_size": 22}}, "explaining_quantities": {"about": "These are for the first supercell, and the charges that came out stable, except those whose energy is only an estimate. Each functional relaxes from the last one's structure, and stops once it's predicted to gain under 8 meV more (16 in r²SCAN, after its first step), so distances may be a few hundredths of an Å off its own minimum, or still the last one's. One k-point can split bonds that should be equal, by as much as 6% for a soft centre in a narrow gap, and so a splitting of that size doesn't show a real distortion. A guest's move off its site may be false too. Orbitals are Kohn–Sham ones at the supercell's one k-point, which misses the band edges, and count from that functional's own valence-band top with no correction for the cell's charge, so they aren't transition levels. The nearest atoms needn't all be bonded.", "host_band_edges_on_r²SCAN's_structure_with_the_mean_potentials_aligned": {"r²SCAN": {"valence_band_top_eV": 0.0, "conduction_band_bottom_eV": 1.89}, "HSE06": {"valence_band_top_eV": -0.26, "conduction_band_bottom_eV": 2.03}}, "host_static_permittivity_in_r²SCAN_principal_values": [10.9, 10.9, 10.9], "r²SCAN": {"moments_and_shares": "within VASP's atomic spheres", "nearest_atoms_of_the_replaced_atom_Å": {"P": [2.36, 2.36, 2.36, 2.36]}, "by_charge": {"+2": {"nearest_atoms_Å": {"P": [2.41, 2.41, 2.42, 2.42]}, "guest_off_its_site_Å": 0.02, "largest_move_of_a_host_atom_Å": 0.09, "the_cell's_moment_μB": 0, "highest_filled_orbital": {"eV": -0.78, "percent_on_the_guest": 1}, "lowest_empty_orbital": {"eV": 0.47, "percent_on_the_guest": 69}}, "+1": {"nearest_atoms_Å": {"P": [2.44, 2.44, 2.44, 2.45]}, "guest_off_its_site_Å": 0.02, "largest_move_of_a_host_atom_Å": 0.1, "the_cell's_moment_μB": 1, "moment_on_the_guest_μB": 0.68, "highest_filled_orbital": {"eV": 0.2, "percent_on_the_guest": 66}, "lowest_empty_orbital": {"eV": 0.69, "percent_on_the_guest": 75}}, "0": {"nearest_atoms_Å": {"P": [2.46, 2.46, 2.47, 2.47]}, "guest_off_its_site_Å": 0.01, "largest_move_of_a_host_atom_Å": 0.11, "the_cell's_moment_μB": 2, "moment_on_the_guest_μB": 1.27, "highest_filled_orbital": {"eV": 0.59, "percent_on_the_guest": 75}, "lowest_empty_orbital": {"eV": 1.92, "percent_on_the_guest": 46}}, "-1": {"is_settled": false, "nearest_atoms_Å": {"P": [2.46, 2.47, 2.48, 2.48]}, "guest_off_its_site_Å": 0.13, "largest_move_of_a_host_atom_Å": 0.22, "the_cell's_moment_μB": 3, "moment_on_the_guest_μB": 1.5, "highest_filled_orbital": {"eV": 1.78, "percent_on_the_guest": 50}, "lowest_empty_orbital": {"eV": 2.07, "percent_on_the_guest": 22}}}}, "HSE06": {"moments_and_shares": "Hirshfeld's and Voronoi's, in our DFT code", "nearest_atoms_of_the_replaced_atom_Å": {"P": [2.36, 2.36, 2.36, 2.36]}, "by_charge": {"+2": {"nearest_atoms_Å": {"P": [2.39, 2.39, 2.4, 2.4]}, "guest_off_its_site_Å": 0.03, "largest_move_of_a_host_atom_Å": 0.09, "the_cell's_moment_μB": 0, "highest_filled_orbital": {"eV": -0.81, "percent_on_the_guest": 1}, "lowest_empty_orbital": {"eV": 0.96, "percent_on_the_guest": 51}}, "+1": {"nearest_atoms_Å": {"P": [2.41, 2.41, 2.41, 2.42]}, "guest_off_its_site_Å": 0.02, "largest_move_of_a_host_atom_Å": 0.07, "the_cell's_moment_μB": 1, "moment_on_the_guest_μB": 0.76, "highest_filled_orbital": {"eV": 0.04, "percent_on_the_guest": 46}, "lowest_empty_orbital": {"eV": 1.26, "percent_on_the_guest": 54}}, "0": {"nearest_atoms_Å": {"P": [2.44, 2.44, 2.45, 2.45]}, "guest_off_its_site_Å": 0.01, "largest_move_of_a_host_atom_Å": 0.08, "the_cell's_moment_μB": 2, "moment_on_the_guest_μB": 1.46, "highest_filled_orbital": {"eV": 0.43, "percent_on_the_guest": 54}, "lowest_empty_orbital": {"eV": 2.34, "percent_on_the_guest": 25}}, "-1": {"nearest_atoms_Å": {"P": [2.44, 2.45, 2.46, 2.47]}, "guest_off_its_site_Å": 0.15, "largest_move_of_a_host_atom_Å": 0.22, "the_cell's_moment_μB": 3, "moment_on_the_guest_μB": 1.84, "highest_filled_orbital": {"eV": 1.79, "percent_on_the_guest": 33}, "lowest_empty_orbital": {"eV": 2.52, "percent_on_the_guest": 14}}}}, "DD-RSH-CAM": {"moments_and_shares": "Hirshfeld's and Voronoi's, in our DFT code", "nearest_atoms_of_the_replaced_atom_Å": {"P": [2.37, 2.37, 2.37, 2.37]}, "by_charge": {"+2": {"nearest_atoms_Å": {"P": [2.39, 2.39, 2.39, 2.39]}, "guest_off_its_site_Å": 0.03, "largest_move_of_a_host_atom_Å": 0.08, "the_cell's_moment_μB": 0, "highest_filled_orbital": {"eV": -0.8, "percent_on_the_guest": 1}, "lowest_empty_orbital": {"eV": 1.16, "percent_on_the_guest": 49}}, "+1": {"nearest_atoms_Å": {"P": [2.42, 2.42, 2.42, 2.42]}, "guest_off_its_site_Å": 0.02, "largest_move_of_a_host_atom_Å": 0.08, "the_cell's_moment_μB": 1, "moment_on_the_guest_μB": 0.78, "highest_filled_orbital": {"eV": -0.02, "percent_on_the_guest": 45}, "lowest_empty_orbital": {"eV": 1.41, "percent_on_the_guest": 53}}, "0": {"nearest_atoms_Å": {"P": [2.43, 2.43, 2.44, 2.44]}, "guest_off_its_site_Å": 0.01, "largest_move_of_a_host_atom_Å": 0.07, "the_cell's_moment_μB": 2, "moment_on_the_guest_μB": 1.47, "highest_filled_orbital": {"eV": 0.35, "percent_on_the_guest": 52}, "lowest_empty_orbital": {"eV": 2.47, "percent_on_the_guest": 22}}, "-1": {"nearest_atoms_Å": {"P": [2.43, 2.45, 2.45, 2.46]}, "guest_off_its_site_Å": 0.15, "largest_move_of_a_host_atom_Å": 0.21, "the_cell's_moment_μB": 3, "moment_on_the_guest_μB": 1.82, "highest_filled_orbital": {"eV": 1.79, "percent_on_the_guest": 31}, "lowest_empty_orbital": {"eV": 2.65, "percent_on_the_guest": 13}}}}}, "structure": {"host": {"relaxed_in": "r²SCAN", "relaxed_by": "our DFT code", "cell": {"a": 5.459}, "sites": [["Ga", "3c", 0, 0.5, 0.5], ["Al", "1a", 0, 0, 0], ["P", "4e", 0.25, 0.25, 0.25]], "starting_structure": "an ordered model of a disordered alloy, made by putting other elements into a structure from the Materials Project or the Crystallography Open Database and relaxing it with the learned potential PET-OMat"}, "defect_in_r²SCAN": {"supercell_vectors_Å": [[-5.459, -5.459, 5.459], [-5.459, 5.459, 5.459], [-5.459, 0.0, -10.919]], "the_16_nearest_atoms_from_the_guest_by_charge_Å": {"+2": [["P", 1.39, -1.41, -1.39], ["P", -1.39, -1.42, 1.38], ["P", -1.4, 1.38, -1.41], ["P", 1.41, 1.38, 1.39], ["Al", -0.02, 2.75, 2.76], ["Al", 0.03, 2.74, -2.77], ["Al", 0.05, -2.77, 2.75], ["Al", -0.05, -2.77, -2.76], ["Ga", -2.78, 2.75, 0.04], ["Ga", -2.77, 0.03, 2.77], ["Ga", 2.79, 2.76, -0.05], ["Ga", 2.78, 0.03, -2.78], ["Ga", -2.77, -2.79, -0.07], ["Ga", 2.79, -0.07, 2.77], ["Ga", 2.78, -2.79, 0.06], ["Ga", -2.78, -0.07, -2.79]], "+1": [["P", 1.44, 1.4, 1.38], ["P", -1.43, 1.4, -1.39], ["P", -1.42, -1.43, 1.38], ["P", 1.42, -1.42, -1.39], ["Al", -0.01, 2.74, 2.74], ["Al", 0.01, 2.74, -2.75], ["Al", 0.03, -2.76, 2.73], ["Al", -0.04, -2.76, -2.75], ["Ga", -2.77, 0.01, 2.75], ["Ga", 2.77, -0.05, 2.76], ["Ga", 2.76, 0.02, -2.77], ["Ga", -2.77, -0.04, -2.77], ["Ga", -2.78, 2.76, 0.02], ["Ga", 2.78, 2.76, -0.04], ["Ga", -2.77, -2.79, -0.03], ["Ga", 2.77, -2.79, 0.02]], "0": [["P", 1.43, 1.42, 1.42], ["P", -1.43, 1.41, -1.43], ["P", 1.42, -1.43, -1.42], ["P", -1.42, -1.44, 1.42], ["Al", 0.01, 2.74, 2.75], ["Al", 0.0, 2.74, -2.75], ["Ga", -2.75, -0.01, 2.75], ["Al", 0.01, -2.76, 2.75], ["Ga", -2.76, 2.75, 0.0], ["Al", -0.01, -2.76, -2.75], ["Ga", 2.76, -0.02, 2.75], ["Ga", -2.75, -0.02, -2.76], ["Ga", -2.75, -2.77, -0.01], ["Ga", 2.77, 2.75, -0.01], ["Ga", 2.76, -0.01, -2.76], ["Ga", 2.75, -2.77, 0.0]], "-1, not settled": [["P", -1.44, -1.37, 1.45], ["P", 1.49, -1.29, -1.49], ["P", 1.46, 1.5, 1.33], ["P", -1.33, 1.5, -1.46], ["Al", 0.05, -2.66, 2.72], ["Ga", -2.71, -2.66, -0.04], ["Al", 0.06, -2.63, -2.79], ["Ga", -2.72, 0.11, 2.72], ["Ga", 2.8, -2.64, -0.07], ["Ga", -2.69, 0.12, -2.79], ["Ga", 2.8, 0.12, 2.68], ["Al", 0.07, 2.83, 2.67], ["Ga", -2.68, 2.83, -0.07], ["Al", 0.06, 2.84, -2.78], ["Ga", 2.82, 0.1, -2.82], ["Ga", 2.8, 2.84, -0.04]]}}}, "notes": {"on all the methods": ["Charges from +2 to −2 were calculated, in a supercell of 48 atoms whose images lie 9.5 Å apart. There, at one mean-value k-point, away from Γ, VASP relaxed 48 defect structures with PBEsol, and then, with r²SCAN, the best at each charge that the defect held. A relaxation stops, often at its first step in the second functional, once it is predicted to gain under 4 meV more in the first or 8 meV in the second (16 after its first step), and that gain is counted. One that runs out of steps may have up to 50 meV left. The size correction (after Kumagai and Oba) uses a static permittivity of 10.9. Of the structures in PBEsol, 28 began from random distortions, at charges of +2, +1, 0, −1 and −2. Where PBEsol left other forms near the best there, the lowest few were relaxed in r²SCAN too. That stage found no clearly lower state that is counted.", "Only the nearest neighbours are listed, so longer bonds may be left out.", "Every value leaves out spin–orbit coupling, which in r²SCAN narrows the host's gap by 0.02 eV (1%).", "The host was relaxed with its symmetry kept. On a coarser k-mesh that both codes took, VASP's gap with the supercell's PAW files differs from our DFT code's in HSE06 by +0.000 eV (+0.0%), and in DD-RSH-CAM by +0.007 eV (+0.3%).", "DD-RSH-CAM's share of exact exchange comes from the electronic permittivity in r²SCAN, and wasn't made self-consistent. Fitted to the screening in the random-phase approximation on r²SCAN's bands, its inverse range is 1.25 Å⁻¹.", "The search can still miss a lower structure. In 91 settled defects of a random sample, twelve further random starting structures at each charge that they held lowered the least energy at some Fermi level by over 0.1 eV in 11, in r²SCAN's first supercell. The median of those falls was 0.4 eV (17% of the gap), and the largest 1.9 eV. Counting unstable charges too, 27 of 424 states fell by over 0.1 eV. This record's values include no such further random structures.", "To scale any error here, 0.1 eV is 4.4% of this crystal's gap in HSE06. The tests and other runs of ours that the methods' notes cite mostly used earlier builds of the programs."], "on r²SCAN": ["Aligned by the mean electrostatic potential, HSE06's valence-band top lies 0.26 eV below r²SCAN's, and its conduction-band bottom 0.14 eV above r²SCAN's, whose gap is 1.89 eV with the supercell's settings. Unless it is said below, a deep level stays put while those edges move, so its depth changes by that edge's shift.", "With r²SCAN, VASP also relaxed the states that are stable or nearly so in a larger supercell, of 96 atoms whose images lie 13.4 Å apart, and corrected them likewise. That changed their energies by −0.10 eV at +2, −0.06 eV at +1, −0.04 eV at 0 and −0.05 eV at −1. The results include those changes, while the structures and the relaxation that follows a capture are the first cell's. Any other charge takes the change of the nearest one that was repeated. Counting from the valence-band top, the first cell alone gave (+2/+1) at 0.17 eV; (+1/0) at 0.73 eV; (0/−1) at 2.23 eV.", "At a charge of +2, it has 4 P at 2.42 Å, where Ga had 4 P at 2.36 Å. At a charge of +1, with one unpaired electron and 78% of the atoms' spin on one Nb, it has 4 P at 2.44 Å, where Ga had 4 P at 2.36 Å. At a charge of 0, with two unpaired electrons and 80% of the atoms' spin on one Nb, it has 4 P at 2.47 Å, where Ga had 4 P at 2.36 Å. At a charge of −1, with three unpaired electrons and 75% of the atoms' spin on one Nb, it has 4 P at 2.47 Å, where Ga had 4 P at 2.36 Å.", "These energies put the crystal 3 meV per atom above its competing phases of other formulas, which is within the functional's error, so it is taken as level with them, which narrows the chemical potentials' range or fixes them.", "At a charge of +1 the defect can capture an electron from the conduction-band bottom, which frees 1.54 eV. The atoms then move, by 0.9 amu^½ Å in mass-weighted distance, and give 0.12 eV to phonons, so the emission peaks at 1.42 eV. Of that relaxation, 0.04 eV is the correction for the cell's size, mostly for the ions' polarisation beyond it. The motion and its forces are only those within the cell. They relax too little within the cell for the phonons' energy to be told from noise, but by a classical estimate the band is 0.18 eV wide at half its height at 300 K. As it came, that energy is 38 meV, for a Huang–Rhys factor of 3.1, which is only for information. The two states' parabolas cross 4.4 eV up, which is the classical barrier to capture without light. Any error in HSE06's gap passes into these energies. This isn't the light of a transition within Nb's own d or f shells, which wasn't calculated. With so little relaxation the barrier can't be told from noise either. In our tests of an earlier version of this method in GaN, emission peaks were 0.15 to 0.9 eV too low, or 4 to 26% of its gap.", "Where Nb has a partly filled d or f shell, its levels are less sure, since r²SCAN misplaces such a shell. The spin isn't settled, since in the first supercell, with one unpaired electron the charge of −1 lies only about 0.01 eV higher than with three. That near the valence-band top, and at so high a charge, (+2/+1) may not lie in the gap at all, given the error of the correction for the cell's size.", "At a charge of −2, where it isn't stable, the last carriers may be the band's own, which only so small a cell holds near the defect. The level (+2/+1) lies inside r²SCAN's own valence band, and would leave the gap if it moved with that edge to HSE06's. The level (0/−1) lies inside r²SCAN's own conduction band, and would leave the gap if it moved with that edge to HSE06's. The level (0/−1) lies so near the conduction-band bottom that the charge −1 may not be stable.", "The chemical potentials rest on energies at 0 K in r²SCAN, by our DFT code, of the elements, the host and any competing phases, each relaxed within its symmetry and searched for lower magnetic states in small cells. Those phases were picked from lists of known and predicted crystals by earlier calculations and learned potentials' estimates, so one may have been missed. Unmeasured cells that seem to be only the host with a little of the guest weren't counted.", "The formation energy depends only on the difference between the two chemical potentials, and other pairs may give the same."], "on HSE06": ["Our DFT code then relaxed the perfect cell and seven of the defect's structures in HSE06, on the same lattice. The perfect cell's atoms hardly moved. The valence-band top and the gap of 2.29 eV are HSE06's by our DFT code for the crystal's own cell, whose atoms were relaxed likewise, but on a k-mesh and with its symmetry kept. That hardly changed the gap.", "At each structure's end our DFT code searched for a lower electronic state, with the net spin free. The atoms were held in that search, so it can miss a state that is lower only once they have moved. At a charge of −2 the state that counts is that search's, with four unpaired electrons, and lies 0.06 eV below the state with two unpaired electrons from which the search began, which is part of its gain on relaxing.", "With r²SCAN, VASP also relaxed the states that are stable or nearly so in a larger supercell, of 96 atoms whose images lie 13.4 Å apart, and corrected them likewise. That changed their energies by −0.10 eV at +2, −0.06 eV at +1, −0.04 eV at 0 and −0.05 eV at −1. HSE06 wasn't run in that cell, and its energies at those charges are given the same changes. Any other charge takes the change of the nearest one that was repeated.", "As the Fermi level rises through the gap, the defect's charge goes from +2 to +1, then 0, then −1. (+2/+1) lies 0.11 eV above the valence-band top and 2.18 eV below the conduction-band bottom. (+1/0) lies 0.70 eV above the valence-band top and 1.59 eV below the conduction-band bottom. (0/−1) lies 2.20 eV above the valence-band top and 0.09 eV below the conduction-band bottom.", "Counting from the valence-band top, the study from r²SCAN's energies, in the same gap, has (+2/+1) at 0.21 eV; (+1/0) at 0.75 eV; (0/−1) at 2.22 eV.", "At a charge of +2, it has 4 P at 2.40 Å, where Ga had 4 P at 2.36 Å. At a charge of +1, with one unpaired electron and 76% of the atoms' spin on one Nb, it has 4 P at 2.41 Å, where Ga had 4 P at 2.36 Å. At a charge of 0, with two unpaired electrons and 73% of the atoms' spin on one Nb, it has 4 P at 2.44 Å, where Ga had 4 P at 2.36 Å. At a charge of −1, with three unpaired electrons and 61% of the atoms' spin on one Nb, it has 4 P at 2.46 Å, where Ga had 4 P at 2.36 Å.", "The defect's own relaxation in HSE06 gained 0.02 eV at +2, 0.01 eV at +1, 0.01 eV at 0, 0.01 eV at −1 and 0.08 eV at −2.", "At a charge of +1 the defect can capture an electron from the conduction-band bottom, which frees 1.59 eV. The atoms then move, by 1.2 amu^½ Å in mass-weighted distance, and give 0.14 eV to phonons, so the emission peaks at 1.45 eV. Of that relaxation, 0.04 eV is the correction for the cell's size, mostly for the ions' polarisation beyond it. The motion and its forces are only those within the cell. By the forces that set off that motion, the phonons' mean energy is 42 meV, and so the Huang–Rhys factor is 3.5. That makes the band 0.18 eV wide at half its height in the cold, and 0.22 eV at 300 K. The two states' parabolas cross 3.6 eV up, which is the classical barrier to capture without light. Any error in HSE06's gap passes into these energies. Stiff modes rule the phonons' mean energy, so the Huang–Rhys factor is a lower bound. This isn't the light of a transition within Nb's own d or f shells, which wasn't calculated. This hybrid's light, as it's calculated here, wasn't checked against measurement.", "Where Nb has a partly filled d or f shell, its levels are less sure, since its starting structures and spins come from semilocal functionals, and a hybrid too can misplace such a shell. That near the valence-band top, and at so high a charge, (+2/+1) may not lie in the gap at all, given the error of the correction for the cell's size.", "The level (0/−1) lies so near the conduction-band bottom that the charge −1 may not be stable."], "on DD-RSH-CAM": ["Our DFT code then relaxed the perfect cell and seven of the defect's structures in DD-RSH-CAM, on the same lattice. The perfect cell's atoms moved by up to 0.01 Å, which gained 0.01 eV, and the defect's structures were given the same moves beforehand. The valence-band top and the gap of 2.38 eV are DD-RSH-CAM's by our DFT code for the crystal's own cell, whose atoms were relaxed likewise, but on a k-mesh and with its symmetry kept. That widened the gap by 0.01 eV. DD-RSH-CAM's share of exact exchange falls from 100% at short range to 11% at long range, which is the inverse of the crystal's electronic permittivity, and is half way between at 0.4 Å.", "At each structure's end our DFT code searched for a lower electronic state, with the net spin free. The atoms were held in that search, so it can miss a state that is lower only once they have moved. At a charge of −2 the state that counts is that search's, with four unpaired electrons, and lies 0.05 eV below the state with two unpaired electrons from which the search began, which is part of its gain on relaxing.", "With r²SCAN, VASP also relaxed the states that are stable or nearly so in a larger supercell, of 96 atoms whose images lie 13.4 Å apart, and corrected them likewise. That changed their energies by −0.10 eV at +2, −0.06 eV at +1, −0.04 eV at 0 and −0.05 eV at −1. DD-RSH-CAM wasn't run in that cell, and its energies at those charges are given the same changes. Any other charge takes the change of the nearest one that was repeated.", "As the Fermi level rises through the gap, the defect's charge goes from +2 to +1, then 0, then −1. (+2/+1) lies 0.19 eV above the valence-band top and 2.19 eV below the conduction-band bottom. (+1/0) lies 0.74 eV above the valence-band top and 1.64 eV below the conduction-band bottom. (0/−1) lies 2.27 eV above the valence-band top and 0.10 eV below the conduction-band bottom.", "Counting from the valence-band top, the study from r²SCAN's energies, in HSE06's gap of 2.3 eV, has (+2/+1) at 0.21 eV; (+1/0) at 0.75 eV; (0/−1) at 2.22 eV. That puts (+2/+1) 2.08 eV, (+1/0) 1.54 eV and (0/−1) 0.07 eV below HSE06's conduction-band bottom.", "At a charge of +2, it has 4 P at 2.39 Å, where Ga had 4 P at 2.37 Å. At a charge of +1, with one unpaired electron and 78% of the atoms' spin on one Nb, it has 4 P at 2.42 Å, where Ga had 4 P at 2.37 Å. At a charge of 0, with two unpaired electrons and 73% of the atoms' spin on one Nb, it has 4 P at 2.43 Å, where Ga had 4 P at 2.37 Å. At a charge of −1, with three unpaired electrons and 61% of the atoms' spin on one Nb, it has 4 P at 2.45 Å, where Ga had 4 P at 2.37 Å.", "The defect's own relaxation in DD-RSH-CAM gained 0.03 eV at +2, 0.02 eV at +1, 0.02 eV at 0, 0.01 eV at −1 and 0.07 eV at −2.", "At a charge of +1 the defect can capture an electron from the conduction-band bottom, which frees 1.64 eV. The atoms then move, by 1.2 amu^½ Å in mass-weighted distance, and give 0.14 eV to phonons, so the emission peaks at 1.50 eV. Of that relaxation, 0.04 eV is the correction for the cell's size, mostly for the ions' polarisation beyond it. The motion and its forces are only those within the cell. By the forces that set off that motion, the phonons' mean energy is 41 meV, and so the Huang–Rhys factor is 3.3. That makes the band 0.17 eV wide at half its height in the cold, and 0.22 eV at 300 K. The two states' parabolas cross 4.2 eV up, which is the classical barrier to capture without light. Any error in DD-RSH-CAM's gap passes into these energies. Stiff modes rule the phonons' mean energy, so the Huang–Rhys factor is a lower bound. This isn't the light of a transition within Nb's own d or f shells, which wasn't calculated. This hybrid's light, as it's calculated here, wasn't checked against measurement.", "Where Nb has a partly filled d or f shell, its levels are less sure, since its starting structures and spins come from semilocal functionals, and a hybrid too can misplace such a shell. That near the valence-band top, and at so high a charge, (+2/+1) may not lie in the gap at all, given the error of the correction for the cell's size.", "The level (0/−1) lies so near the conduction-band bottom that the charge −1 may not be stable."]}, "run_times": ["HSE06 single point, with a search for lower states, in our DFT code, 2 runs (48 atoms): 96 to 140 s each on 8 vCPUs (AMD EPYC).", "HSE06 relaxation, with a search for lower states, in our DFT code, 8 runs (48 atoms): 35 to 1,216 s each on 8 vCPUs (AMD EPYC, Intel Xeon).", "HSE06 band edges of the host in our DFT code (8 atoms): 6 s on 16 vCPUs (AMD EPYC).", "HSE06 relaxation of the host's own cell in our DFT code (8 atoms): 9 s on 8 vCPUs (AMD EPYC).", "HSE06 band edges of the host in our DFT code (8 atoms): 7 s on 8 vCPUs (AMD EPYC).", "DD-RSH-CAM single point, with a search for lower states, in our DFT code, 2 runs (48 atoms): 88 to 149 s each on 8 vCPUs (AMD EPYC).", "DD-RSH-CAM relaxation, with a search for lower states, in our DFT code, 8 runs (48 atoms): 55 to 738 s each on 8 vCPUs (AMD EPYC).", "DD-RSH-CAM band edges of the host in our DFT code (8 atoms): 7 s on 16 vCPUs (AMD EPYC).", "DD-RSH-CAM relaxation of the host's own cell in our DFT code (8 atoms): 35 s on 8 vCPUs (Intel Xeon).", "DD-RSH-CAM band edges of the host in our DFT code (8 atoms): 15 s on 8 vCPUs (AMD EPYC).", "HSE06 single point of a reference in our DFT code, 2 runs (1 to 4 atoms): 20 to 23 s each on 8 vCPUs (AMD EPYC).", "r²SCAN single point, with a search for lower states, in our DFT code, 5 runs (48 atoms): 35 to 124 s each on 8 vCPUs (Intel Xeon).", "r²SCAN single point of a reference in our DFT code, 2 runs (1 to 4 atoms): 4 to 6 s each on 8 vCPUs (AMD EPYC).", "G₀W₀ of the host in our DFT code (8 atoms): 8 s on 16 vCPUs (AMD EPYC).", "G₀W₀ of a doped supercell in our DFT code (48 atoms): 31 s on 16 vCPUs (AMD EPYC)."]}